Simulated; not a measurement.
{"formula": "Ra2AmB6O12", "space_group": "R-3", "property": "electric field gradients and quadrupole couplings", "method": {"name": "r²SCAN", "program": "dft", "known_error": "In our tests on 74 crystals, none a known magnet or with a U, 83 quadrupole couplings lay typically 10% from the measured ones, but small ones can be far off, and in four salts with nearly degenerate d orbitals Fe's Mössbauer splittings were mostly 1.6 to 3 times too large."}, "notes": ["The gradients are for atoms at rest. Vzz is the tensor's principal value of largest size. A coupling is the size of eQVzz/h, for the isotope's tabulated quadrupole moment Q (Stone, IAEA, INDC(NDS)-0833, 2021). A site's number counts its element's sites in the structure's order.", "Spin–orbit coupling is left out, which can move the gradients at and beside Am. In our tests it moved some heavy elements' by next to nothing, and Bi's in Bi₂Se₃ by over half.", "We haven't compared a gradient at Ra with measurement, so the known error doesn't cover it.", "The gradients are those of the magnetic state, whose order, uneven filling of the orbitals or slight distortion can give a site a gradient or an asymmetry that the structure's symmetry forbids. Where it makes a site's atoms differ, the largest is given. An NQR line leaves out the hyperfine field of that order, which would split it.", "The remaining notes are on the crystal's structure and ground state.", "Nearly all the compounds of Am and Ra from which the hull is built are copies of like elements' compounds, so a missing competing phase is likelier than usual.", "A partly filled 5f shell has several states in r²SCAN, and a calculation can end in one that is up to 0.1 eV per atom above the lowest, with another gap and another ranking of the magnetic orders. In our tests against measurement, r²SCAN bound trivalent americium too weakly, by about 0.8 eV for each Am atom, and tetravalent by 0.4. So it can make americium divalent where it really isn't.", "The ground state's moments on americium are the spins alone, without the orbital moments that spin–orbit coupling brings. In trivalent americium, the usual kind, the orbital moment cancels the spin, so americium may really have no moment.", "r²SCAN can give a metal moments that are too large, or that the real one lacks, and can choose the wrong order."], "caution": "Some of these results are doubtful; see the notes after them.", "structure": {"cell": {"a": 7.341, "c": 18.615}, "sites": [["Ra", "6c", 0, 0, 0.2078], ["Am", "3a", 0, 0, 0], ["B", "18f", 0.0436, 0.2125, 0.581], ["O", "18f", 0.0053, 0.7462, 0.0902], ["O", "18f", 0.0418, 0.2054, 0.4169]], "relaxed_in": "r²SCAN", "starting_structure": "a guess, made by putting other elements into another crystal's structure, with its cell estimated from like compounds, by learned potentials and a fit to DFT's volumes"}, "values": {"sites": {"Ra": {"Vzz_1e21_V_per_m2": 26.1, "asymmetry": 0.0}, "Am": {"Vzz_1e21_V_per_m2": null}, "B": {"Vzz_1e21_V_per_m2": 2.51, "asymmetry": 0.64, "Vzz_axis": "along c", "isotope": "11B", "quadrupole_coupling_size_MHz": 2.46, "highest_NQR_line_MHz": 1.31}, "O1": {"Vzz_1e21_V_per_m2": -6.33, "asymmetry": 0.27, "isotope": "17O", "quadrupole_coupling_size_MHz": 3.92, "highest_NQR_line_MHz": 1.16}, "O2": {"Vzz_1e21_V_per_m2": 7.74, "asymmetry": 0.46, "isotope": "17O", "quadrupole_coupling_size_MHz": 4.79, "highest_NQR_line_MHz": 1.38}}}, "ground_state": {"method": "r²SCAN", "program": "dft", "energy_above_hull_meV_per_atom": 17, "magnetic_order": "ferromagnetic", "kind_of_order_is_decided_in_this_method": false}, "notes_on_the_results": {"notes": ["In 10²¹ V/m², Vzz comes out as −36.9 (asymmetry 0.00) at Am. That isn't given as a value, since the f shell may be partly filled, and this calculation can't be relied on for which of its orbitals are filled.", "By Löwdin's projections, B's p orbital along the axis of Vzz holds 0.54 electrons, and the two across it 0.63 each on average. These counts move charge from anions to cations, so they compare only between sites with like neighbours, and to about 0.03 electron. In our tests an imbalance of under 0.2 electron followed the gradient poorly.", "At Ra, O1 and O2, a coarser mesh of k-points may change the gradient by up to a quarter, or by 0.04 × 10²¹ V/m² where it is small.", "The remaining notes are on the crystal's structure and ground state.", "The magnetic order is undecided, since the lowest states are too close to rank with confidence. The spins lie 7.3 Å or more apart and hardly couple, so they would be paramagnetic at all but the lowest temperatures.", "r²SCAN puts the filled 5f levels of americium too high and the empty ones too low, which can close a gap, and then makes its magnetic order unreliable. Such salts are usually insulators, so the real crystal may well have a gap.", "Spin–orbit coupling takes the ground state's density of states at the Fermi level from 0.05 to 0.09 per eV per atom."]}, "run_times": {"this_property": ["r²SCAN single point with electric field gradients, 2 runs (21 atoms, spin-polarised): 56 s (7×7×7 k-mesh) and 2.5 min (9×9×9 k-mesh) on 16 vCPUs (Intel Xeon).", "r²SCAN single point (21 atoms, 7×7×7 k-mesh, spin-polarised): 77 s on 16 vCPUs (Intel Xeon).", "Together these used 75 vCPU-minutes."]}}